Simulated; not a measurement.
{"series": "Br on the dangling bonds in a stack of SiO₂ on Si(110)", "what_changes": "the site", "about": "These values are gathered from the members' own records, and the series may have further members that aren't given here. A pair of members is compared in the methods that have both. The methods disagree on it if two put it in opposite orders, each by more than any stated margin, and it's otherwise too close to tell if one is within that margin. Signs are counted likewise. A percentage is null where the mean size is within the margin. Agreement between methods doesn't show that they're right.", "quantities": [{"quantity": "the binding energy against the free atoms or radicals, in eV, with the Fermi level at mid-gap in Si", "methods_and_checks": ["Plane-wave PAW DFT, with waves that fade out about a cutoff of 510 eV and end at 561, the one k-point (¼, ¼, ¼) and 0.01 eV of Gaussian smearing. The meta-GGA r²SCAN and the screened hybrid HSE06 each relaxed all the atoms, at a fixed lattice. The learned potential PET-MAD proposed the forms. Each defect is in its lowest held charge, and a group such as OH is whole unless a note says otherwise. A layer's band edges are calculated apart, in the same functional on a k-mesh, and lined up by the potential at its inner atoms. They are the bulk material's, and lack a thin layer's confinement, though a monolayer's are those of the lone sheet. A crystal's have r²SCAN's shift from spin–orbit coupling, which nothing else has, and a glass's lie in the tails of its bands. Against 10 measured activation energies of H₂'s reaction with dangling bonds and of the H's loss, with zero-point terms, HSE06 was 0.35 eV off on average (16% of their size). That missed our marks, but beat predicting no change between like cases. The others' mean misses were: HISS 0.36 eV (17%), r²SCAN 0.39 eV (18%). At the Si and Ge of a channel, its barriers counted from H₂ in the gas were on average 0.33 eV too low (21%), and its energies to free an H atom 0.48 eV too high (18%). Some of the measured barriers count from H₂ dissolved in the oxide, which could move that first error by 0.1 eV (6%) either way. Those are all in Si, SiGe, SiC or SiO₂, and no other material's, passivant's or step's energy was checked. r²SCAN's anharmonic X–H stretches were on average 2.6% from 12 measured ones, some of them on free surfaces. That failed our check, as it did no better between like cases than predicting no change. Against 10 measured levels of dangling bonds at Si and SiC under SiO₂, HSE06 was 0.58 eV off on average (28% of the gap). That failed our check, as it did no better between like cases than predicting no change. On Si its +1/0 levels were on average 0.31 eV too low (28%), and its 0/−1 levels 0.13 eV too high (12%). On SiC those of a C adatom over a second-layer C, which may not be the measured centre, were 2.01 eV too high (62%). Against 46 measured levels of main-group defects in bulk crystals, placed in the middle of such stacks' channels, HSE06 gave a value for 43, and was 0.13 eV off on average (7% of the gap). That missed our marks, but beat predicting no change between like cases. Against 24 measured levels of transition metals placed likewise, HSE06 was 0.18 eV off on average (13% of the gap). That passed our check. Against 9 measured levels in insulators, which are less surely assigned, HSE06 gave a value for 7, and was 0.54 eV off on average (8% of the insulator's calculated gap), mostly too low. That missed our marks, but beat predicting no change between like cases. Against 36 measured valence offsets at insulators, HSE06 was 0.73 eV off on average (36% of their size), mostly too low. That missed our marks, but beat predicting no change between like cases. HSE06's isotropic hyperfine couplings were a median of 22% from 9 measured ones. That missed our marks, but beat predicting no change between like cases. For SiO₂ on Si(110), the HSE06 barrier for holes from Si into amorphous SiO₂, as a mean over its interfaces, is 0.91 eV (20%) under the median of 4 laboratories' measurements. For SiO₂ on Si(110), the HSE06 barrier for electrons from the valence edge of Si into amorphous SiO₂, as a mean over its interfaces, is 0.33 eV (8%) under the median of 2 laboratories' measurements."], "members": [{"member": "a dangling bond on Si, backed by three O, at H127, 4.3 Å into the amorphous SiO₂ from interface 2, Si(110) under SiO₂", "note": "At mid-gap HSE06 has the charge +1 when bare, and 0 with the passivant. The stack was built round an H atom at this site, so a larger passivant may have less room than one that was there as the insulator grew.", "HSE06": 3.48, "HISS": 3.51, "r²SCAN": 3.8}, {"member": "a dangling bond on Si, backed by two O and one Si, at H123, 1.4 Å into the amorphous SiO₂ from interface 1, Si(110) under SiO₂", "note": "At mid-gap HSE06 has the charge +1 when bare, and 0 with the passivant. The stack was built round an H atom at this site, so a larger passivant may have less room than one that was there as the insulator grew.", "HSE06": 3.09, "HISS": 3.16, "r²SCAN": 3.34}], "agreement": {"margin": 0.05, "all methods": {"on_each_member's_sign": {"agree": 2, "disagree": 0}, "on_each_pair's_order": {"agree": 1, "disagree": 0}}, "HISS against HSE06": {"on_each_member's_sign": {"agree": 2, "disagree": 0}, "on_each_pair's_order": {"agree": 1, "disagree": 0}, "mean_difference": 0.05, "mean_absolute_difference_as_percent_of_the_mean_size": 1.5, "mean_absolute_difference_in_changes_between_members_as_percent_of_their_mean_size": 10.3}, "r²SCAN against HSE06": {"on_each_member's_sign": {"agree": 2, "disagree": 0}, "on_each_pair's_order": {"agree": 1, "disagree": 0}, "mean_difference": 0.285, "mean_absolute_difference_as_percent_of_the_mean_size": 8.7, "mean_absolute_difference_in_changes_between_members_as_percent_of_their_mean_size": 17.9}}}, {"quantity": "the energy that passivation takes up, in eV, with atoms exchanged with their elements and the Fermi level at mid-gap in Si", "methods_and_checks": ["Plane-wave PAW DFT, with waves that fade out about a cutoff of 510 eV and end at 561, the one k-point (¼, ¼, ¼) and 0.01 eV of Gaussian smearing. The meta-GGA r²SCAN and the screened hybrid HSE06 each relaxed all the atoms, at a fixed lattice. The learned potential PET-MAD proposed the forms. Each defect is in its lowest held charge, and a group such as OH is whole unless a note says otherwise. A layer's band edges are calculated apart, in the same functional on a k-mesh, and lined up by the potential at its inner atoms. They are the bulk material's, and lack a thin layer's confinement, though a monolayer's are those of the lone sheet. A crystal's have r²SCAN's shift from spin–orbit coupling, which nothing else has, and a glass's lie in the tails of its bands. Against 10 measured activation energies of H₂'s reaction with dangling bonds and of the H's loss, with zero-point terms, HSE06 was 0.35 eV off on average (16% of their size). That missed our marks, but beat predicting no change between like cases. The others' mean misses were: HISS 0.36 eV (17%), r²SCAN 0.39 eV (18%). At the Si and Ge of a channel, its barriers counted from H₂ in the gas were on average 0.33 eV too low (21%), and its energies to free an H atom 0.48 eV too high (18%). Some of the measured barriers count from H₂ dissolved in the oxide, which could move that first error by 0.1 eV (6%) either way. Those are all in Si, SiGe, SiC or SiO₂, and no other material's, passivant's or step's energy was checked. r²SCAN's anharmonic X–H stretches were on average 2.6% from 12 measured ones, some of them on free surfaces. That failed our check, as it did no better between like cases than predicting no change. Against 10 measured levels of dangling bonds at Si and SiC under SiO₂, HSE06 was 0.58 eV off on average (28% of the gap). That failed our check, as it did no better between like cases than predicting no change. On Si its +1/0 levels were on average 0.31 eV too low (28%), and its 0/−1 levels 0.13 eV too high (12%). On SiC those of a C adatom over a second-layer C, which may not be the measured centre, were 2.01 eV too high (62%). Against 46 measured levels of main-group defects in bulk crystals, placed in the middle of such stacks' channels, HSE06 gave a value for 43, and was 0.13 eV off on average (7% of the gap). That missed our marks, but beat predicting no change between like cases. Against 24 measured levels of transition metals placed likewise, HSE06 was 0.18 eV off on average (13% of the gap). That passed our check. Against 9 measured levels in insulators, which are less surely assigned, HSE06 gave a value for 7, and was 0.54 eV off on average (8% of the insulator's calculated gap), mostly too low. That missed our marks, but beat predicting no change between like cases. Against 36 measured valence offsets at insulators, HSE06 was 0.73 eV off on average (36% of their size), mostly too low. That missed our marks, but beat predicting no change between like cases. HSE06's isotropic hyperfine couplings were a median of 22% from 9 measured ones. That missed our marks, but beat predicting no change between like cases. For SiO₂ on Si(110), the HSE06 barrier for holes from Si into amorphous SiO₂, as a mean over its interfaces, is 0.91 eV (20%) under the median of 4 laboratories' measurements. For SiO₂ on Si(110), the HSE06 barrier for electrons from the valence edge of Si into amorphous SiO₂, as a mean over its interfaces, is 0.33 eV (8%) under the median of 2 laboratories' measurements."], "members": [{"member": "a dangling bond on Si, backed by three O, at H127, 4.3 Å into the amorphous SiO₂ from interface 2, Si(110) under SiO₂", "note": "At mid-gap HSE06 has the charge +1 when bare, and 0 with the passivant. The stack was built round an H atom at this site, so a larger passivant may have less room than one that was there as the insulator grew.", "HSE06": -2.35, "HISS": -2.44, "r²SCAN": -2.65}, {"member": "a dangling bond on Si, backed by two O and one Si, at H123, 1.4 Å into the amorphous SiO₂ from interface 1, Si(110) under SiO₂", "note": "At mid-gap HSE06 has the charge +1 when bare, and 0 with the passivant. The stack was built round an H atom at this site, so a larger passivant may have less room than one that was there as the insulator grew.", "HSE06": -1.96, "HISS": -2.1, "r²SCAN": -2.19}], "agreement": {"margin": 0.05, "all methods": {"on_each_member's_sign": {"agree": 2, "disagree": 0}, "on_each_pair's_order": {"agree": 1, "disagree": 0}}, "HISS against HSE06": {"on_each_member's_sign": {"agree": 2, "disagree": 0}, "on_each_pair's_order": {"agree": 1, "disagree": 0}, "mean_difference": -0.115, "mean_absolute_difference_as_percent_of_the_mean_size": 5.3, "mean_absolute_difference_in_changes_between_members_as_percent_of_their_mean_size": 12.8}, "r²SCAN against HSE06": {"on_each_member's_sign": {"agree": 2, "disagree": 0}, "on_each_pair's_order": {"agree": 1, "disagree": 0}, "mean_difference": -0.265, "mean_absolute_difference_as_percent_of_the_mean_size": 12.3, "mean_absolute_difference_in_changes_between_members_as_percent_of_their_mean_size": 17.9}}}]}